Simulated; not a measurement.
{"material": "amorphous Si₆₅Mg₃₅ oxide", "nominal_atomic_percent": {"Mg": 13.21, "O": 62.26, "Si": 24.53}, "how_its_cells_were_made": "The learned potential PET-MAD-S 1.6 cooled 6 melts of about 98 atoms (starting temperature 3400 to 4100 K) at 75 to 90 K/ps, with its pressure corrected to DFT's, to 45% of their starting temperature, and then to 300 K in a few ps. VASP, in r²SCAN+rVV10 without spin, then relaxed each glass's atoms and volume at 0 K. Springs kept the hot anions from pairing. So fast a quench leaves more disorder than a real glass has, and the composition may really crystallise or unmix.", "cell": "Number 4 of 6. One cell's values scatter about the glass's.", "atoms_in_the_cell": {"Mg": 13, "O": 61, "Si": 24}, "structure": {"method": "A learned potential's quench, last relaxed in r²SCAN+rVV10 by our DFT code.", "cubic_cell_side_angstrom": 10.756, "positions_angstrom": {"Mg": [[2.21, 0.78, 9.25], [2.68, 9.84, 6.45], [5.07, 1.2, 1.69], [9.94, 0.56, 10.54], [0.06, 3.75, 10.66], [2.76, 2.08, 4.29], [1.2, 8.05, 0.83], [3.06, 5.15, 6.01], [3.99, 9.64, 0.13], [10.62, 7.16, 9.23], [7.41, 4.94, 2.78], [10.07, 6.02, 2.58], [4.68, 6.45, 4.08]], "O": [[4.48, 7.8, 9.7], [9.72, 9.69, 3.69], [2.64, 6.38, 4.53], [0.95, 7.23, 2.57], [8.35, 6.18, 1.58], [0.12, 7.54, 4.87], [8.27, 8.82, 1.67], [5.42, 4.94, 3.02], [8.36, 8.49, 5.47], [9.22, 8.17, 8.41], [7.96, 2.14, 7.98], [3.4, 0.85, 0.58], [0.99, 0.14, 0.24], [6.04, 9.96, 5.39], [5.99, 6.01, 8.44], [10.0, 7.66, 0.24], [2.93, 8.04, 7.27], [6.99, 1.49, 0.68], [4.48, 10.34, 3.21], [1.82, 4.48, 7.57], [7.65, 10.07, 7.45], [1.47, 0.43, 7.43], [1.36, 3.38, 3.91], [4.94, 5.84, 5.96], [7.07, 10.44, 3.18], [4.93, 3.3, 0.87], [5.62, 2.06, 6.88], [5.54, 5.59, 0.07], [6.01, 0.76, 9.13], [9.39, 2.42, 0.11], [7.17, 7.57, 10.37], [1.76, 7.66, 9.71], [7.58, 5.75, 6.39], [1.41, 2.47, 1.44], [0.33, 4.68, 1.64], [3.61, 4.41, 9.51], [10.22, 5.39, 6.51], [3.5, 0.76, 5.74], [2.34, 8.95, 4.25], [2.85, 8.95, 1.59], [8.01, 3.17, 2.4], [6.23, 7.94, 6.92], [1.46, 2.75, 9.6], [10.32, 3.09, 7.71], [10.64, 5.21, 9.19], [5.73, 10.13, 0.62], [9.98, 10.69, 8.55], [8.14, 10.25, 10.04], [3.16, 9.84, 9.14], [10.72, 9.58, 6.19], [9.74, 1.14, 6.23], [3.54, 3.31, 5.72], [8.89, 5.51, 4.1], [2.07, 0.41, 2.83], [5.65, 8.02, 3.6], [9.1, 0.62, 1.81], [4.29, 2.41, 3.07], [2.95, 4.54, 2.12], [8.59, 3.47, 5.74], [6.02, 3.37, 9.23], [3.38, 2.21, 8.09]], "Si": [[2.95, 9.78, 2.96], [5.82, 6.84, 9.82], [8.43, 7.52, 0.72], [1.54, 7.45, 4.05], [5.82, 9.57, 3.82], [1.48, 3.83, 2.4], [8.39, 2.11, 1.34], [9.88, 8.81, 5.05], [6.38, 2.11, 8.29], [10.71, 0.17, 7.08], [0.14, 4.58, 7.74], [8.84, 5.09, 5.63], [3.03, 8.25, 8.84], [7.08, 9.12, 6.28], [9.08, 2.47, 6.87], [8.54, 10.07, 2.62], [1.94, 0.98, 1.26], [4.03, 2.05, 6.55], [8.7, 9.62, 8.59], [4.41, 3.85, 2.36], [6.71, 0.19, 10.47], [5.05, 4.16, 10.25], [6.16, 6.33, 6.87], [2.56, 3.48, 8.72]]}}, "density": {"method": "The volume that VASP's r²SCAN+rVV10 gave after the learned potential's quench.", "known_error": "It was 4% from the measured density (root mean square) in 45 oxide glasses and dense films.", "g_per_cm3": 2.62}, "thermal_conductivity": {"method": "Calculated by the harmonic theory of Allen and Feldman, in r²SCAN+rVV10 without spin, by our plane-wave PAW DFT code. That relaxed the cell's atoms again at its volume, to 0.003 eV/Å, and found its force constants by perturbation theory, at 500 eV and Γ. They were interpolated to 4×4×4 wavevectors, with the long-ranged forces of the Born charges. A mode's diffusivity sums its couplings to the others by the heat flux, and we gave that sum's delta function a Gaussian's standard deviation of 1.5 meV, which is four spacings of the lower half of the modes. The modes have Bose–Einstein statistics, and the structure is frozen at every temperature. Anharmonicity, the long free paths of sound waves, any electrons' heat and a film's interfaces are left out.", "known_error": "It usually reads low, and it failed its check on films. For about 55 bulk oxide glasses at room temperature, it gave a median 0.8 of the measured value, and 0.65 to 1.1 for eight in ten. About a quarter of those were measured as diffusivities, which we multiplied by our own heat capacities. For 19 oxide and nitride films the median was 0.8 too, but that range was 0.5 to 1.6, and it predicted the changes between one laboratory's films no better than assuming none. In–Zn and In–Ga–Zn oxides read 0.45 to 0.75, and no oxide of Hf or Zr could be checked. Other temperatures are nearly unchecked, and the cold values can be much lower still, as Si₃N₄'s was at 100 K.", "at_300_k_w_per_m_k": 0.99, "along_x_y_and_z_at_300_k_w_per_m_k": [1.11, 0.905, 0.962], "by_temperature_w_per_m_k": {"100 K": 0.47, "150 K": 0.675, "200 K": 0.817, "250 K": 0.917, "300 K": 0.99, "400 K": 1.09, "500 K": 1.15, "600 K": 1.19}}, "dielectric_response": {"method": "Perturbation theory in r²SCAN+rVV10 by our DFT code, on a shifted 2×2×2 mesh, with the ions' part from the harmonic modes at Γ. One soft mode can dominate that part in a cell.", "known_error": "These weren't themselves checked against measurements. In 356 oxide cells both constants were a median 2% above those of a method in VASP, whose static constant erred by about 25% against measured oxides. That one was 1.6 to 1.8 times too high for five of nine films with much La or Zr, and only 0.4 to 0.6 of the four highest measured constants, those of Nb₂O₅, SrTa₂O₆, LaLuO₃ and a bismuth borate.", "electronic_dielectric_constant": 2.43, "static_dielectric_constant": 6.28, "mean_born_charges_e": {"Mg": 2.03, "O": -1.66, "Si": 3.11}}, "run_times": ["r²SCAN+rVV10 relaxation, perturbation theory with a field and Allen–Feldman sums in our DFT code (98 atoms): 340 s on 16 vCPUs (AMD EPYC)."]}